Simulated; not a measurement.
{"formula": "Sr2Sb", "space_group": "P4/nmm", "property": "refractive index and optical absorption", "method": {"name": "r²SCAN+rVV10 by independent particles, moved to HSE06's gap, without excitons, local fields, phonons or spin–orbit coupling", "program": "dft", "known_error": "We have no test on magnets, and in our tests on 54 other crystals with direct gaps over 1.2 eV, it missed the refractive index measured below the gap by 3% on average."}, "notes": ["In a magnet one shift for all transitions is crude, and those within an ion's own shell, which colour many such crystals, are missing. If p, d or f levels of Sb form a band edge, spin–orbit coupling mixes them, which can brighten a weak or forbidden transition, though not one that parity forbids.", "Spin–orbit coupling, which is left out, may change the gap and this spectrum.", "The onsets share the error of HSE06's gap. We have no test on such magnets, and in our tests on 44 magnetic insulators of 3d metals HSE06 missed the measured gap by 0.7 eV on average.", "The remaining notes are on the crystal's structure and ground state.", "r²SCAN+rVV10 can choose the wrong magnetic order, or give one to a crystal that really has none."], "caution": "The crystal's structure or ground state is in some doubt; see the notes after the results.", "structure": {"origin_choice": 2, "cell": {"a": 4.94, "c": 9.032}, "sites": [["Sr", "2a", 0.75, 0.25, 0], ["Sr", "2c", 0.25, 0.25, 0.3571], ["Sb", "2c", 0.25, 0.25, 0.7298]], "relaxed_in": "r²SCAN+rVV10", "starting_structure": "a calculated one from the Alexandria database"}, "values": {"refractive_index_at_long_wavelengths": 3.22, "electronic_permittivity": 10.4, "refractive_index_at_589_nm": 3.44, "refractive_index_at_589_nm_by_polarisation": {"across c": 3.46, "along c": 3.42}, "birefringence_at_long_wavelengths": 0.038, "birefringence_at_589_nm": 0.046, "abbe_number": null, "onset_of_direct_absorption_at_1_per_μm_eV": 0.96, "onset_above_band_gap_eV": 0.57, "onset_of_direct_absorption_at_10_per_μm_eV": 1.08, "direct_absorption_at_589_nm_per_μm": 26, "efficiency_of_an_ideal_solar_cell_0.5_μm_thick_by_direct_absorption_percent": 7.4}, "ground_state": {"method": "r²SCAN+rVV10", "program": "dft", "energy_above_hull_meV_per_atom": 64, "magnetic_order": "antiferromagnetic"}, "notes_on_the_results": {"notes": ["Every transition is moved up by 0.19 eV, which makes the least direct gap 0.69 eV, as in HSE06. The band gap in HSE06 is 0.40 eV, and without phonons nothing is absorbed between the two.", "The transition across r²SCAN+rVV10's least direct gap is weak: its Kane energy 2|p|²/m is 0.04 eV, as a mean over polarisations (0.06 across c and 0.00 along c). The first transition at that point whose mean Kane energy is 1 eV or more lies 0.40 eV higher.", "The polarisations' onsets lie close together: their spread, from where one reaches 1 per μm to where all do, is 0.01 eV.", "Up to 8 eV, the mean ε₂, smoothed by 0.1 eV, has peaks of 6.9 at 2.1 eV and 14 at 3.2 eV.", "Light of 589 nm lies above the direct gap, so the index there is the real part of a complex one, which we haven't tested and which can change fast with the wavelength. The mean index doesn't rise from 656 nm to 486, where it is 3.32 and 3.24, so it has no Abbe number.", "Sunlight (AM1.5G) offers 67.0 mA/cm² above the band gap of 0.40 eV, of which a film 500 nm thick on a mirror, with no reflection at its front, absorbs 54.2 by direct transitions. With only the radiative loss of a perfect absorber with that gap, a film's efficiency would be 7.4%.", "The remaining notes are on the crystal's structure and ground state.", "Another structure of this formula, one from the Materials Project in space group I4/mmm, lies 33 meV per atom below the crystal.", "In r²SCAN+rVV10, a gap as narrow as this crystal's is often half the real one, or less."]}, "run_times": {"this_property": ["HSE06 single point with band energies, 3 runs (12 atoms, 18 k-points, spin-polarised): from 34 s (bands at 6 k-points) to 44 s (bands at 7 k-points) on 16 vCPUs (Intel Xeon), summing to 2.0 min.", "r²SCAN+rVV10 single point with independent-particle optics (12 atoms, 196 k-points, 98-point k-mesh for the optics, 185 bands, k·p interpolation between the k-points, spin-polarised): 1.8 min on 16 vCPUs (Intel Xeon).", "r²SCAN+rVV10 single point with independent-particle optics (12 atoms, 196 k-points, 1 k-point for the optics, 57 empty bands, spin-polarised): 36 s on 16 vCPUs (Intel Xeon).", "Together these used 70 vCPU-minutes."]}}